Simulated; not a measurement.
{"formula": "BaCuCrSe3", "space_group": "P2_1/m", "property": "infrared spectrum", "method": {"name": "r²SCAN, from the harmonic vibrations at Γ and the Born charges, with those charges from Berry phases, and with the electronic permittivity in PBEsol+U (U = 2.8 eV on Cr)", "program": "dft", "known_error": "In our tests of r²SCAN on 200 measured infrared and Raman lines of 41 crystals, half of the frequencies were within 1.6% and nine in ten within 7%, soft ones worst, but no intensity was compared with a measurement; none of those tests was on a magnet."}, "notes": ["By symmetry, the optical modes are 12Ag + 6Bg, seen in Raman spectra alone; and 5Au + 10Bu, seen in infrared spectra alone.", "Only a few kinds of bond are examined in naming a mode's motion, so it may also stretch others.", "The lines are at their harmonic, transverse frequencies. Stability away from Γ wasn't calculated. Intensities are areas, averaged over directions and for a mole of the formula as it's written. A relative one has the largest as 100, and is null where symmetry forbids the line. Brackets give the direction of the field that is absorbed. Only the main shares of the kinetic energy are given.", "The remaining notes are on the crystal's structure and ground state.", "r²SCAN can choose the wrong magnetic order, or give one to a crystal that really has none."], "caution": "Some of these results are doubtful; see the notes after them.", "values": {"infrared_active_lines": 15, "strongest_line_cm-1": null}, "structure": {"cell": {"a": 8.128, "b": 3.98, "c": 9.095, "beta": 107.73}, "sites": [["Ba", "2e", 0.2109, 0.25, 0.2603], ["Cu", "2e", 0.0742, 0.25, 0.5864], ["Cr", "2e", 0.6707, 0.25, 0.149], ["Se", "2e", 0.1244, 0.25, 0.866], ["Se", "2e", 0.5369, 0.25, 0.858], ["Se", "2e", 0.7575, 0.25, 0.4471]], "relaxed_in": "r²SCAN", "starting_structure": "a calculated one from the Alexandria database"}, "ground_state": {"method": "r²SCAN", "program": "dft", "energy_above_hull_meV_per_atom": 17, "magnetic_order": "antiferromagnetic"}, "notes_on_the_results": {"notes": ["Those differ slightly, which adds to the error of any difference between the runs, and can by itself fail a check.", "HSE06 gave no electronic permittivity. The response to a field didn't converge with the k-points of our usual mesh, and no finer one was run. So PBEsol stood in for HSE06, with a U of 2.8 eV on Cr. In our tests PBEsol+U's value was 8 to 34% above HSE06's in seven magnets, and 81% in one with a narrow gap, so it doesn't compare well with another crystal's in HSE06. In PBEsol+U the gap is only 0.07 eV, under our limit of 0.1 eV, below which the response to a field may not be converged. So the spectrum's numbers are only as calculated, and none but the number of lines counts as a value.", "The Born charges, as means over directions and each element's atoms, are 3.07 for Ba, 0.61 for Cu, 2.48 for Cr and −2.06 for Se. A line's dipole needn't follow from the mean Born charges, since their principal values run from 2.56 to 4.08 for Ba, from 0.20 to 0.87 for Cu, from 0.90 to 3.57 for Cr and from −3.16 to −1.31 for Se.", "The highest longitudinal wave lies at 261 cm⁻¹.", "The remaining notes are on the crystal's structure and ground state.", "Without a U, the gap in r²SCAN of a compound with moments on an open d shell can be several times too narrow."]}, "run_times": {"this_property": ["r²SCAN finite-difference Γ-point phonons with their ground state (24 atoms, 72 k-points, spin-polarised): 33 min on 16 vCPUs (Intel Xeon).", "r²SCAN single point with Berry-phase polarisation, 25 runs (24 atoms, 120 k-points, spin-polarised): 99 s to 9.1 min each on 16 vCPUs (Intel Xeon), summing to 1.9 h.", "HSE06 single point (24 atoms, 18 k-points, spin-polarised): 2.7 min on 16 vCPUs (Intel Xeon).", "HSE06 DFPT permittivity and Born charges with their ground state (24 atoms, 18 k-points, spin-polarised): 2.6 h on 32 vCPUs (Intel Xeon).", "PBEsol+U single point, 12 runs (24 atoms, spin-polarised): from 17 s to 58 s (both of those: 18 k-points) on 4 vCPUs (Intel Xeon), summing to 7.2 min.", "PBEsol+U single point (24 atoms, 168 k-points, spin-polarised): 1.7 min on 16 vCPUs (Intel Xeon).", "PBEsol+U search for the lowest filling of the orbitals, 2 runs (24 atoms, 6 k-points, spin-polarised, light settings): 32 to 33 s each on 4 vCPUs (Intel Xeon).", "PBEsol+U single point with band energies, 2 runs (24 atoms, 168 k-points, spin-polarised): 66 s (bands at 30 k-points) and 2.7 min (bands at 137 k-points) on 16 vCPUs (Intel Xeon).", "PBEsol+U DFPT permittivity and Born charges with their ground state (24 atoms, 72 k-points, 144-point k-mesh for the field's response in a reduced basis, spin-polarised): 11 min on 32 vCPUs (AMD EPYC).", "PBEsol+U DFPT permittivity and Born charges with their ground state (24 atoms, 270 k-points, further k-points of its own for the field's response, spin-polarised): 41 min on 16 vCPUs (Intel Xeon).", "Together these used 141 vCPU-hours."]}}